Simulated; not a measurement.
{"material": "amorphous Nb₀.₉Ga₀.₁O₂.₄ on GaN", "family": "amorphous insulators on GaN and silicon carbide", "design": {"channel": "GaN", "host": "Nb", "guest": "Ga", "share": 0.1, "nitrogen": 0}, "what": "one periodic stack of amorphous Nb₀.₉Ga₀.₁O₂.₄ and GaN(0001), with two interfaces", "formula": "Ga123Nb27H18N120O81", "method": "Quenched from the melt with the learned potential PET-MAD, and partly relaxed in r²SCAN with the channel's inner planes held. The barriers use this stack's line-up, HSE06 edges for the channel, and dielectric-dependent PBE0 edges for the vibrating glass. The channel is two mirrored halves, whose backs are capped with hydrogen and face each other across a gap.", "check_against_measurements": {"summary": "Barriers for holes were compared with 18 photoemission values from three groups, mostly of simple oxides on GaN. A change of insulator within one group's values was 0.63 eV off, against 1.03 eV for predicting no change, but among the metal oxides alone it was hardly better than predicting no change. Barriers for electrons failed the same check (1.6 eV off, no better than no change), and oxynitrides, the interface's own dipole and the other properties are unchecked.", "properties": {"barrier for holes": {"bar": "missed, with an error in a change of 0.63 eV, where 0.5 was allowed and predicting no change gives 1.03", "least_change_taken_as_resolved": "0.65 eV"}}, "failed": {"barrier for electrons": "an error in a change of 1.63 eV, against a bar of 0.50 and 1.60 for predicting no change"}}, "known_limit": "Against 12 measured cases on GaN and SiC, ten of this method's conduction edges were within about 0.8 eV, as often high as low. MgO's was about 3 eV too low, and that of an oxide of Al and Ti 1.5 eV too high. So a change in the barrier for electrons between insulators was no better than predicting none.", "caveats": ["By our own rule, a cell is partly crystallised if its cations' strongest Bragg peak is over half a perfect crystal's. Glassy ones have 0.15 to 0.4 of it, and some lie between.", "The hybrid's gaps of these glasses can miss those of real films by about 2 eV either way. Silica's is 9.9 eV against a measured 8.9 (Afanas'ev and Stesmans, 2000), and MgO's barriers on GaN are 2.3 eV for holes and 0.1 for electrons, against a measured 1.2 and 2.8 (Supardan and colleagues, 2019)."], "quench_ps": 13.8, "partly_crystallised": false, "strongest_bragg_peak_of_the_cations": 0.362, "barriers_ev": {"electrons": 0.756, "holes": 1.5}, "r2scan_gap_at_one_k_point_ev": 2.415, "largest_force_left_ev_angstrom": 0.208, "structure_from_learned_potential": {"lattice_angstrom": [[9.567, 5.524, 0.0], [-9.567, 5.524, 0.0], [0.0, 0.0, 49.053]], "sites_fractional": [["Ga", 0.9975, 0.5014, 0.572], ["Ga", 0.1631, 0.8303, 0.5723], ["Ga", 0.9996, 0.0019, 0.5719], ["Ga", 0.1659, 0.3343, 0.5718], ["Ga", 0.3279, 0.6624, 0.5722], ["Ga", 0.3357, 0.1658, 0.575], ["Ga", 0.5014, 0.5002, 0.5707], ["Ga", 0.6646, 0.8333, 0.5697], ["Ga", 0.495, 0.9948, 0.571], ["Ga", 0.6658, 0.3349, 0.5732], ["Ga", 0.8328, 0.6669, 0.5724], ["Ga", 0.832, 0.1702, 0.5698], ["N", 0.164, 0.6657, 0.5583], ["N", 0.329, 0.9987, 0.5595], ["N", 0.1692, 0.1674, 0.5605], ["N", 0.334, 0.4997, 0.5589], ["N", 0.4957, 0.8281, 0.5583], ["N", 0.4978, 0.3304, 0.5594], ["N", 0.6687, 0.6689, 0.5584], ["N", 0.8335, 0.0025, 0.5581], ["N", 0.6611, 0.1649, 0.5593], ["N", 0.8314, 0.5007, 0.5586], ["N", 0.9987, 0.8351, 0.5596], ["N", 0.9995, 0.3354, 0.5584], ["Ga", 0.1662, 0.6665, 0.519], ["Ga", 0.3322, 0.0002, 0.5196], ["Ga", 0.1679, 0.1669, 0.5199], ["Ga", 0.3336, 0.5003, 0.5191], ["Ga", 0.4989, 0.8323, 0.5188], ["Ga", 0.4995, 0.332, 0.5196], ["Ga", 0.6675, 0.6668, 0.5188], ["Ga", 0.8339, 0.0005, 0.5186], ["Ga", 0.6655, 0.1668, 0.5192], ["Ga", 0.8331, 0.5, 0.5192], ["Ga", 0.9998, 0.8333, 0.5194], ["Ga", 0.0004, 0.3343, 0.5188], ["N", 0.0, 0.5, 0.506], ["N", 0.1667, 0.8333, 0.506], ["N", 0.0, 0.0, 0.506], ["N", 0.1667, 0.3333, 0.506], ["N", 0.3333, 0.6667, 0.506], ["N", 0.3333, 0.1667, 0.506], ["N", 0.5, 0.5, 0.506], ["N", 0.6667, 0.8333, 0.506], ["N", 0.5, 0.0, 0.506], ["N", 0.6667, 0.3333, 0.506], ["N", 0.8333, 0.6667, 0.506], ["N", 0.8333, 0.1667, 0.506], ["Ga", 0.0, 0.5, 0.4661], ["Ga", 0.1667, 0.8333, 0.4661], ["Ga", 0.0, 0.0, 0.4661], ["Ga", 0.1667, 0.3333, 0.4661], ["Ga", 0.3333, 0.6667, 0.4661], ["Ga", 0.3333, 0.1667, 0.4661], ["Ga", 0.5, 0.5, 0.4661], ["Ga", 0.6667, 0.8333, 0.4661], ["Ga", 0.5, 0.0, 0.4661], ["Ga", 0.6667, 0.3333, 0.4661], ["Ga", 0.8333, 0.6667, 0.4661], ["Ga", 0.8333, 0.1667, 0.4661], ["N", 0.1667, 0.6667, 0.453], ["N", 0.3333, 1.0, 0.453], ["N", 0.1667, 0.1667, 0.453], ["N", 0.3333, 0.5, 0.453], ["N", 0.5, 0.8333, 0.453], ["N", 0.5, 0.3333, 0.453], ["N", 0.6667, 0.6667, 0.453], ["N", 0.8333, 1.0, 0.453], ["N", 0.6667, 0.1667, 0.453], ["N", 0.8333, 0.5, 0.453], ["N", 0.0, 0.8333, 0.453], ["N", 1.0, 0.3333, 0.453], ["Ga", 0.1667, 0.6667, 0.4131], ["Ga", 0.3333, 1.0, 0.4131], ["Ga", 0.1667, 0.1667, 0.4131], ["Ga", 0.3333, 0.5, 0.4131], ["Ga", 0.5, 0.8333, 0.4131], ["Ga", 0.5, 0.3333, 0.4131], ["Ga", 0.6667, 0.6667, 0.4131], ["Ga", 0.8333, 1.0, 0.4131], ["Ga", 0.6667, 0.1667, 0.4131], ["Ga", 0.8333, 0.5, 0.4131], ["Ga", 0.0, 0.8333, 0.4131], ["Ga", 1.0, 0.3333, 0.4131], ["N", 0.0, 0.5, 0.4001], ["N", 0.1667, 0.8333, 0.4001], ["N", 0.0, 0.0, 0.4001], ["N", 0.1667, 0.3333, 0.4001], ["N", 0.3333, 0.6667, 0.4001], ["N", 0.3333, 0.1667, 0.4001], ["N", 0.5, 0.5, 0.4001], ["N", 0.6667, 0.8333, 0.4001], ["N", 0.5, 0.0, 0.4001], ["N", 0.6667, 0.3333, 0.4001], ["N", 0.8333, 0.6667, 0.4001], ["N", 0.8333, 0.1667, 0.4001], ["Ga", 0.0, 0.5, 0.3602], ["Ga", 0.1667, 0.8333, 0.3602], ["Ga", 0.0, 0.0, 0.3602], ["Ga", 0.1667, 0.3333, 0.3602], ["Ga", 0.3333, 0.6667, 0.3602], ["Ga", 0.3333, 0.1667, 0.3602], ["Ga", 0.5, 0.5, 0.3602], ["Ga", 0.6667, 0.8333, 0.3602], ["Ga", 0.5, 0.0, 0.3602], ["Ga", 0.6667, 0.3333, 0.3602], ["Ga", 0.8333, 0.6667, 0.3602], ["Ga", 0.8333, 0.1667, 0.3602], ["N", 0.1667, 0.6667, 0.3471], ["N", 0.3333, 1.0, 0.3471], ["N", 0.1667, 0.1667, 0.3471], ["N", 0.3333, 0.5, 0.3471], ["N", 0.5, 0.8333, 0.3471], ["N", 0.5, 0.3333, 0.3471], ["N", 0.6667, 0.6667, 0.3471], ["N", 0.8333, 1.0, 0.3471], ["N", 0.6667, 0.1667, 0.3471], ["N", 0.8333, 0.5, 0.3471], ["N", 0.0, 0.8333, 0.3471], ["N", 1.0, 0.3333, 0.3471], ["H", 0.3333, 1.0, 0.3264], ["H", 0.1667, 0.1667, 0.3264], ["H", 0.3333, 0.5, 0.3264], ["H", 0.5, 0.8333, 0.3264], ["H", 0.6667, 0.6667, 0.3264], ["H", 0.6667, 0.1667, 0.3264], ["H", 0.8333, 0.5, 0.3264], ["H", 0.0, 0.8333, 0.3264], ["H", 1.0, 0.3333, 0.3264], ["Ga", 0.9968, 0.4999, 0.0001], ["Ga", 0.1641, 0.8354, 0.0009], ["Ga", 0.9986, 0.0023, 0.9994], ["Ga", 0.1661, 0.3387, 0.9994], ["Ga", 0.331, 0.6658, 0.0009], ["Ga", 0.34, 0.1716, 0.9989], ["Ga", 0.4975, 0.5078, 0.9988], ["Ga", 0.668, 0.8388, 0.0003], ["Ga", 0.5005, 0.0011, 0.0039], ["Ga", 0.6672, 0.3423, 1.0], ["Ga", 0.8358, 0.6693, 0.9994], ["Ga", 0.836, 0.1699, 0.0003], ["N", 0.1637, 0.668, 0.0129], ["N", 0.3316, 0.0021, 0.0137], ["N", 0.1691, 0.1698, 0.0109], ["N", 0.3311, 0.5015, 0.0139], ["N", 0.4994, 0.8313, 0.0142], ["N", 0.5001, 0.3421, 0.0129], ["N", 0.669, 0.6709, 0.0118], ["N", 0.835, 0.0036, 0.0139], ["N", 0.6681, 0.1727, 0.0123], ["N", 0.8339, 0.5042, 0.0138], ["N", 0.0001, 0.8374, 0.0131], ["N", 0.9999, 0.336, 0.0138], ["Ga", 0.166, 0.6664, 0.0528], ["Ga", 0.3323, 0.0005, 0.0533], ["Ga", 0.1672, 0.1673, 0.0519], ["Ga", 0.3332, 0.4998, 0.053], ["Ga", 0.5001, 0.8319, 0.0535], ["Ga", 0.4999, 0.3349, 0.0525], ["Ga", 0.667, 0.6668, 0.0522], ["Ga", 0.8339, 0.0005, 0.0531], ["Ga", 0.6681, 0.1686, 0.0528], ["Ga", 0.8337, 0.5008, 0.053], ["Ga", 0.9997, 0.8338, 0.0528], ["Ga", 0.0005, 0.3339, 0.053], ["N", 0.0, 0.5, 0.066], ["N", 0.1667, 0.8333, 0.066], ["N", 0.0, 0.0, 0.066], ["N", 0.1667, 0.3333, 0.066], ["N", 0.3333, 0.6667, 0.066], ["N", 0.3333, 0.1667, 0.066], ["N", 0.5, 0.5, 0.066], ["N", 0.6667, 0.8333, 0.066], ["N", 0.5, 0.0, 0.066], ["N", 0.6667, 0.3333, 0.066], ["N", 0.8333, 0.6667, 0.066], ["N", 0.8333, 0.1667, 0.066], ["Ga", 0.0, 0.5, 0.1059], ["Ga", 0.1667, 0.8333, 0.1059], ["Ga", 0.0, 0.0, 0.1059], ["Ga", 0.1667, 0.3333, 0.1059], ["Ga", 0.3333, 0.6667, 0.1059], ["Ga", 0.3333, 0.1667, 0.1059], ["Ga", 0.5, 0.5, 0.1059], ["Ga", 0.6667, 0.8333, 0.1059], ["Ga", 0.5, 0.0, 0.1059], ["Ga", 0.6667, 0.3333, 0.1059], ["Ga", 0.8333, 0.6667, 0.1059], ["Ga", 0.8333, 0.1667, 0.1059], ["N", 0.1667, 0.6667, 0.1189], ["N", 0.3333, 1.0, 0.1189], ["N", 0.1667, 0.1667, 0.1189], ["N", 0.3333, 0.5, 0.1189], ["N", 0.5, 0.8333, 0.1189], ["N", 0.5, 0.3333, 0.1189], ["N", 0.6667, 0.6667, 0.1189], ["N", 0.8333, 1.0, 0.1189], ["N", 0.6667, 0.1667, 0.1189], ["N", 0.8333, 0.5, 0.1189], ["N", 0.0, 0.8333, 0.1189], ["N", 1.0, 0.3333, 0.1189], ["Ga", 0.1667, 0.6667, 0.1588], ["Ga", 0.3333, 1.0, 0.1588], ["Ga", 0.1667, 0.1667, 0.1588], ["Ga", 0.3333, 0.5, 0.1588], ["Ga", 0.5, 0.8333, 0.1588], ["Ga", 0.5, 0.3333, 0.1588], ["Ga", 0.6667, 0.6667, 0.1588], ["Ga", 0.8333, 1.0, 0.1588], ["Ga", 0.6667, 0.1667, 0.1588], ["Ga", 0.8333, 0.5, 0.1588], ["Ga", 0.0, 0.8333, 0.1588], ["Ga", 1.0, 0.3333, 0.1588], ["N", 0.0, 0.5, 0.1719], ["N", 0.1667, 0.8333, 0.1719], ["N", 0.0, 0.0, 0.1719], ["N", 0.1667, 0.3333, 0.1719], ["N", 0.3333, 0.6667, 0.1719], ["N", 0.3333, 0.1667, 0.1719], ["N", 0.5, 0.5, 0.1719], ["N", 0.6667, 0.8333, 0.1719], ["N", 0.5, 0.0, 0.1719], ["N", 0.6667, 0.3333, 0.1719], ["N", 0.8333, 0.6667, 0.1719], ["N", 0.8333, 0.1667, 0.1719], ["Ga", 0.0, 0.5, 0.2118], ["Ga", 0.1667, 0.8333, 0.2118], ["Ga", 0.0, 0.0, 0.2118], ["Ga", 0.1667, 0.3333, 0.2118], ["Ga", 0.3333, 0.6667, 0.2118], ["Ga", 0.3333, 0.1667, 0.2118], ["Ga", 0.5, 0.5, 0.2118], ["Ga", 0.6667, 0.8333, 0.2118], ["Ga", 0.5, 0.0, 0.2118], ["Ga", 0.6667, 0.3333, 0.2118], ["Ga", 0.8333, 0.6667, 0.2118], ["Ga", 0.8333, 0.1667, 0.2118], ["N", 0.1667, 0.6667, 0.2248], ["N", 0.3333, 1.0, 0.2248], ["N", 0.1667, 0.1667, 0.2248], ["N", 0.3333, 0.5, 0.2248], ["N", 0.5, 0.8333, 0.2248], ["N", 0.5, 0.3333, 0.2248], ["N", 0.6667, 0.6667, 0.2248], ["N", 0.8333, 1.0, 0.2248], ["N", 0.6667, 0.1667, 0.2248], ["N", 0.8333, 0.5, 0.2248], ["N", 0.0, 0.8333, 0.2248], ["N", 1.0, 0.3333, 0.2248], ["H", 0.3333, 1.0, 0.2456], ["H", 0.1667, 0.1667, 0.2456], ["H", 0.3333, 0.5, 0.2456], ["H", 0.5, 0.8333, 0.2456], ["H", 0.6667, 0.6667, 0.2456], ["H", 0.6667, 0.1667, 0.2456], ["H", 0.8333, 0.5, 0.2456], ["H", 0.0, 0.8333, 0.2456], ["H", 1.0, 0.3333, 0.2456], ["O", 0.3508, 0.6935, 0.7327], ["Nb", 0.3614, 0.5558, 0.9347], ["O", 0.1761, 0.48, 0.9176], ["O", 0.3508, 0.4125, 0.7178], ["O", 0.0632, 0.486, 0.808], ["Nb", 0.0296, 0.6281, 0.7925], ["O", 0.5968, 0.6456, 0.7588], ["O", 0.6945, 0.8875, 0.9638], ["Nb", 0.2972, 0.0176, 0.8866], ["O", 0.4808, 0.9601, 0.9672], ["O", 0.6741, 0.3886, 0.9635], ["O", 0.1939, 0.1147, 0.7619], ["Nb", 0.9868, 0.6684, 0.6364], ["O", 0.0682, 0.5089, 0.7562], ["Nb", 0.0677, 0.0946, 0.7839], ["O", 0.6491, 0.5688, 0.8667], ["O", 0.6099, 0.9478, 0.6958], ["Ga", 0.0712, 0.8855, 0.8413], ["Nb", 0.8323, 0.5026, 0.9361], ["O", 0.9759, 0.0102, 0.6099], ["O", 0.1433, 0.7979, 0.6099], ["O", 0.6829, 0.3539, 0.6101], ["O", 0.5532, 0.6803, 0.7051], ["Nb", 0.8238, 0.0112, 0.6246], ["O", 0.9009, 0.8457, 0.8554], ["O", 0.0545, 0.2512, 0.7021], ["Nb", 0.7183, 0.7283, 0.8459], ["O", 0.8927, 0.3979, 0.9166], ["O", 0.8265, 0.5053, 0.6505], ["O", 0.6517, 0.6581, 0.6562], ["O", 0.3683, 0.392, 0.8621], ["Nb", 0.3729, 0.1587, 0.651], ["O", 0.3097, 0.9542, 0.6515], ["Nb", 0.5268, 0.2434, 0.9343], ["O", 0.46, 0.956, 0.8769], ["O", 0.3031, 0.4896, 0.7679], ["Nb", 0.5293, 0.8488, 0.889], ["O", 0.1993, 0.871, 0.8627], ["O", 0.9021, 0.9093, 0.777], ["O", 0.4484, 0.2331, 0.8958], ["Nb", 0.6514, 0.5182, 0.635], ["O", 0.7183, 0.6967, 0.809], ["Ga", 0.8135, 0.3299, 0.631], ["O", 0.6043, 0.8058, 0.8569], ["Nb", 0.2777, 0.2406, 0.8348], ["O", 0.1596, 0.3551, 0.6087], ["O", 0.9465, 0.6698, 0.9158], ["O", 0.8505, 0.7471, 0.7309], ["Nb", 0.0032, 0.8161, 0.704], ["O", 0.3958, 0.182, 0.9634], ["O", 0.8712, 0.6751, 0.9622], ["O", 0.6518, 0.4463, 0.9166], ["O", 0.2883, 0.6451, 0.6094], ["O", 0.1779, 0.7649, 0.7737], ["O", 0.4961, 0.6252, 0.9033], ["Nb", 0.1191, 0.4017, 0.7794], ["O", 0.3501, 0.1581, 0.6127], ["O", 0.4642, 0.1448, 0.6843], ["Nb", 0.8242, 0.0052, 0.9384], ["O", 0.3643, 0.3888, 0.9217], ["O", 0.1383, 0.9538, 0.9111], ["O", 0.2274, 0.115, 0.8659], ["O", 0.8557, 0.8683, 0.9183], ["O", 0.2514, 0.4563, 0.6642], ["Nb", 0.4895, 0.4405, 0.892], ["Nb", 0.99, 0.8398, 0.9346], ["O", 0.5394, 0.5167, 0.6072], ["O", 0.4746, 0.5579, 0.9636], ["O", 0.9757, 0.3478, 0.6493], ["O", 0.1443, 0.6511, 0.6504], ["O", 0.0205, 0.725, 0.8212], ["O", 0.8729, 0.1711, 0.9635], ["O", 0.6802, 0.9637, 0.9101], ["Nb", 0.63, 0.1339, 0.6884], ["O", 0.1209, 0.0371, 0.8186], ["Ga", 0.1875, 0.6853, 0.7405], ["O", 0.679, 0.8649, 0.6074], ["Nb", 0.2173, 0.3124, 0.6891], ["O", 0.8593, 0.5993, 0.7757], ["O", 0.7376, 0.2586, 0.7114], ["Nb", 0.7873, 0.7204, 0.7681], ["O", 0.1676, 0.8377, 0.9616], ["O", 0.9818, 0.7828, 0.6646], ["O", 0.4202, 0.253, 0.819], ["O", 0.1689, 0.2835, 0.8079], ["Nb", 0.1427, 0.4693, 0.6342], ["Nb", 0.4343, 0.5853, 0.7362], ["O", 0.4514, 0.941, 0.6071], ["O", 0.6958, 0.1764, 0.6528], ["Nb", 0.326, 0.8194, 0.6319], ["O", 0.3804, 0.7553, 0.9166], ["O", 0.9655, 0.1778, 0.9186], ["O", 0.5158, 0.355, 0.6526], ["O", 0.2273, 0.1753, 0.6655], ["O", 0.0965, 0.9927, 0.7086], ["O", 0.3111, 0.6714, 0.963], ["O", 0.1128, 0.7409, 0.7147], ["O", 0.167, 0.3772, 0.9628], ["O", 0.8422, 0.6632, 0.6106], ["O", 0.3754, 0.002, 0.9223], ["Nb", 0.3356, 0.8516, 0.9461], ["Nb", 0.0165, 0.3463, 0.9365], ["O", 0.9792, 0.9775, 0.9615], ["O", 0.7872, 0.944, 0.6605], ["O", 0.0002, 0.2177, 0.7687], ["O", 0.6374, 0.1767, 0.933], ["O", 0.8264, 0.1709, 0.6081], ["Nb", 0.6017, 0.8001, 0.675], ["O", 0.4522, 0.7791, 0.6545], ["O", 0.9619, 0.4703, 0.963], ["O", 0.9855, 0.4956, 0.6098]]}, "structure_after_r2scan": {"lattice_angstrom": [[9.567, 5.524, 0.0], [-9.567, 5.524, 0.0], [0.0, 0.0, 49.053]], "sites_fractional": [["Ga", 0.9986, 0.5008, 0.5718], ["Ga", 0.1647, 0.83, 0.5722], ["Ga", 0.0015, 0.0016, 0.5714], ["Ga", 0.1668, 0.3338, 0.5715], ["Ga", 0.3292, 0.662, 0.5719], ["Ga", 0.3369, 0.1653, 0.5746], ["Ga", 0.5027, 0.4996, 0.5707], ["Ga", 0.666, 0.8331, 0.5698], ["Ga", 0.4957, 0.9938, 0.5712], ["Ga", 0.6665, 0.3342, 0.5732], ["Ga", 0.8336, 0.6662, 0.5722], ["Ga", 0.8327, 0.1696, 0.57], ["N", 0.1652, 0.6652, 0.5582], ["N", 0.3304, 0.9979, 0.5594], ["N", 0.1706, 0.1674, 0.5601], ["N", 0.3352, 0.4992, 0.5589], ["N", 0.4971, 0.8278, 0.5583], ["N", 0.4991, 0.33, 0.5592], ["N", 0.6699, 0.6687, 0.5584], ["N", 0.8347, 0.0024, 0.558], ["N", 0.662, 0.164, 0.5594], ["N", 0.8323, 0.5001, 0.5586], ["N", 0.9999, 0.8343, 0.5594], ["N", 0.0001, 0.3348, 0.5583], ["Ga", 0.1663, 0.6665, 0.519], ["Ga", 0.3325, 0.0, 0.5195], ["Ga", 0.1681, 0.1671, 0.5197], ["Ga", 0.3338, 0.5003, 0.5191], ["Ga", 0.4991, 0.8323, 0.5188], ["Ga", 0.4997, 0.332, 0.5195], ["Ga", 0.6676, 0.6669, 0.5188], ["Ga", 0.8339, 0.0006, 0.5186], ["Ga", 0.6656, 0.1667, 0.5193], ["Ga", 0.8332, 0.4999, 0.5192], ["Ga", 1.0, 0.8331, 0.5193], ["Ga", 0.0004, 0.3342, 0.5188], ["N", 0.0, 0.5, 0.506], ["N", 0.1667, 0.8333, 0.506], ["N", 0.0, 0.0, 0.506], ["N", 0.1667, 0.3333, 0.506], ["N", 0.3333, 0.6667, 0.506], ["N", 0.3333, 0.1667, 0.506], ["N", 0.5, 0.5, 0.506], ["N", 0.6667, 0.8333, 0.506], ["N", 0.5, 0.0, 0.506], ["N", 0.6667, 0.3333, 0.506], ["N", 0.8333, 0.6667, 0.506], ["N", 0.8333, 0.1667, 0.506], ["Ga", 0.0, 0.5, 0.4661], ["Ga", 0.1667, 0.8333, 0.4661], ["Ga", 0.0, 0.0, 0.4661], ["Ga", 0.1667, 0.3333, 0.4661], ["Ga", 0.3333, 0.6667, 0.4661], ["Ga", 0.3333, 0.1667, 0.4661], ["Ga", 0.5, 0.5, 0.4661], ["Ga", 0.6667, 0.8333, 0.4661], ["Ga", 0.5, 0.0, 0.4661], ["Ga", 0.6667, 0.3333, 0.4661], ["Ga", 0.8333, 0.6667, 0.4661], ["Ga", 0.8333, 0.1667, 0.4661], ["N", 0.1667, 0.6667, 0.453], ["N", 0.3333, 1.0, 0.453], ["N", 0.1667, 0.1667, 0.453], ["N", 0.3333, 0.5, 0.453], ["N", 0.5, 0.8333, 0.453], ["N", 0.5, 0.3333, 0.453], ["N", 0.6667, 0.6667, 0.453], ["N", 0.8333, 1.0, 0.453], ["N", 0.6667, 0.1667, 0.453], ["N", 0.8333, 0.5, 0.453], ["N", 0.0, 0.8333, 0.453], ["N", 1.0, 0.3333, 0.453], ["Ga", 0.1667, 0.6667, 0.4131], ["Ga", 0.3333, 1.0, 0.4131], ["Ga", 0.1667, 0.1667, 0.4131], ["Ga", 0.3333, 0.5, 0.4131], ["Ga", 0.5, 0.8333, 0.4131], ["Ga", 0.5, 0.3333, 0.4131], ["Ga", 0.6667, 0.6667, 0.4131], ["Ga", 0.8333, 1.0, 0.4131], ["Ga", 0.6667, 0.1667, 0.4131], ["Ga", 0.8333, 0.5, 0.4131], ["Ga", 0.0, 0.8333, 0.4131], ["Ga", 1.0, 0.3333, 0.4131], ["N", 0.0, 0.5, 0.4001], ["N", 0.1667, 0.8333, 0.4001], ["N", 0.0, 0.0, 0.4001], ["N", 0.1667, 0.3333, 0.4001], ["N", 0.3333, 0.6667, 0.4001], ["N", 0.3333, 0.1667, 0.4001], ["N", 0.5, 0.5, 0.4001], ["N", 0.6667, 0.8333, 0.4001], ["N", 0.5, 0.0, 0.4001], ["N", 0.6667, 0.3333, 0.4001], ["N", 0.8333, 0.6667, 0.4001], ["N", 0.8333, 0.1667, 0.4001], ["Ga", 0.0, 0.5, 0.3602], ["Ga", 0.1667, 0.8333, 0.3602], ["Ga", 0.0, 0.0, 0.3602], ["Ga", 0.1667, 0.3333, 0.3602], ["Ga", 0.3333, 0.6667, 0.3602], ["Ga", 0.3333, 0.1667, 0.3602], ["Ga", 0.5, 0.5, 0.3602], ["Ga", 0.6667, 0.8333, 0.3602], ["Ga", 0.5, 0.0, 0.3602], ["Ga", 0.6667, 0.3333, 0.3602], ["Ga", 0.8333, 0.6667, 0.3602], ["Ga", 0.8333, 0.1667, 0.3602], ["N", 0.1667, 0.6667, 0.3471], ["N", 0.3333, 1.0, 0.3471], ["N", 0.1667, 0.1667, 0.3471], ["N", 0.3333, 0.5, 0.3471], ["N", 0.5, 0.8333, 0.3471], ["N", 0.5, 0.3333, 0.3471], ["N", 0.6667, 0.6667, 0.3471], ["N", 0.8333, 1.0, 0.3471], ["N", 0.6667, 0.1667, 0.3471], ["N", 0.8333, 0.5, 0.3471], ["N", 0.0, 0.8333, 0.3471], ["N", 1.0, 0.3333, 0.3471], ["H", 0.3333, 1.0, 0.3264], ["H", 0.1667, 0.1667, 0.3264], ["H", 0.3333, 0.5, 0.3264], ["H", 0.5, 0.8333, 0.3264], ["H", 0.6667, 0.6667, 0.3264], ["H", 0.6667, 0.1667, 0.3264], ["H", 0.8333, 0.5, 0.3264], ["H", 0.0, 0.8333, 0.3264], ["H", 1.0, 0.3333, 0.3264], ["Ga", 0.9986, 0.4985, 0.0001], ["Ga", 0.1661, 0.8329, 0.9998], ["Ga", 0.9988, 0.9992, 0.0002], ["Ga", 0.1677, 0.3367, 0.9997], ["Ga", 0.3301, 0.6629, 0.0009], ["Ga", 0.3385, 0.1685, 0.9992], ["Ga", 0.4991, 0.5061, 0.9996], ["Ga", 0.6683, 0.8374, 0.0003], ["Ga", 0.4985, 0.9974, 0.0026], ["Ga", 0.6683, 0.3392, 0.0007], ["Ga", 0.836, 0.6664, 0.0003], ["Ga", 0.8367, 0.1681, 0.0001], ["N", 0.1642, 0.6663, 0.0131], ["N", 0.3318, 0.9998, 0.0135], ["N", 0.1689, 0.1676, 0.0113], ["N", 0.3323, 0.4998, 0.0141], ["N", 0.4992, 0.8296, 0.0138], ["N", 0.5007, 0.3391, 0.0128], ["N", 0.6702, 0.6701, 0.0122], ["N", 0.8355, 0.0024, 0.0139], ["N", 0.6672, 0.1685, 0.012], ["N", 0.8351, 0.5014, 0.014], ["N", 0.0019, 0.8346, 0.0131], ["N", 0.0009, 0.3341, 0.0135], ["Ga", 0.166, 0.6666, 0.0528], ["Ga", 0.3323, 0.9998, 0.053], ["Ga", 0.1671, 0.1671, 0.0521], ["Ga", 0.3331, 0.4998, 0.0532], ["Ga", 0.4999, 0.832, 0.0533], ["Ga", 0.4998, 0.3344, 0.0526], ["Ga", 0.6672, 0.6671, 0.0525], ["Ga", 0.8338, 0.0004, 0.0531], ["Ga", 0.6675, 0.1674, 0.0527], ["Ga", 0.8341, 0.5005, 0.0532], ["Ga", 0.0005, 0.8335, 0.0528], ["Ga", 0.0005, 0.3337, 0.0529], ["N", 0.0, 0.5, 0.066], ["N", 0.1667, 0.8333, 0.066], ["N", 0.0, 0.0, 0.066], ["N", 0.1667, 0.3333, 0.066], ["N", 0.3333, 0.6667, 0.066], ["N", 0.3333, 0.1667, 0.066], ["N", 0.5, 0.5, 0.066], ["N", 0.6667, 0.8333, 0.066], ["N", 0.5, 0.0, 0.066], ["N", 0.6667, 0.3333, 0.066], ["N", 0.8333, 0.6667, 0.066], ["N", 0.8333, 0.1667, 0.066], ["Ga", 0.0, 0.5, 0.1059], ["Ga", 0.1667, 0.8333, 0.1059], ["Ga", 0.0, 0.0, 0.1059], ["Ga", 0.1667, 0.3333, 0.1059], ["Ga", 0.3333, 0.6667, 0.1059], ["Ga", 0.3333, 0.1667, 0.1059], ["Ga", 0.5, 0.5, 0.1059], ["Ga", 0.6667, 0.8333, 0.1059], ["Ga", 0.5, 0.0, 0.1059], ["Ga", 0.6667, 0.3333, 0.1059], ["Ga", 0.8333, 0.6667, 0.1059], ["Ga", 0.8333, 0.1667, 0.1059], ["N", 0.1667, 0.6667, 0.1189], ["N", 0.3333, 1.0, 0.1189], ["N", 0.1667, 0.1667, 0.1189], ["N", 0.3333, 0.5, 0.1189], ["N", 0.5, 0.8333, 0.1189], ["N", 0.5, 0.3333, 0.1189], ["N", 0.6667, 0.6667, 0.1189], ["N", 0.8333, 1.0, 0.1189], ["N", 0.6667, 0.1667, 0.1189], ["N", 0.8333, 0.5, 0.1189], ["N", 0.0, 0.8333, 0.1189], ["N", 1.0, 0.3333, 0.1189], ["Ga", 0.1667, 0.6667, 0.1588], ["Ga", 0.3333, 1.0, 0.1588], ["Ga", 0.1667, 0.1667, 0.1588], ["Ga", 0.3333, 0.5, 0.1588], ["Ga", 0.5, 0.8333, 0.1588], ["Ga", 0.5, 0.3333, 0.1588], ["Ga", 0.6667, 0.6667, 0.1588], ["Ga", 0.8333, 1.0, 0.1588], ["Ga", 0.6667, 0.1667, 0.1588], ["Ga", 0.8333, 0.5, 0.1588], ["Ga", 0.0, 0.8333, 0.1588], ["Ga", 1.0, 0.3333, 0.1588], ["N", 0.0, 0.5, 0.1719], ["N", 0.1667, 0.8333, 0.1719], ["N", 0.0, 0.0, 0.1719], ["N", 0.1667, 0.3333, 0.1719], ["N", 0.3333, 0.6667, 0.1719], ["N", 0.3333, 0.1667, 0.1719], ["N", 0.5, 0.5, 0.1719], ["N", 0.6667, 0.8333, 0.1719], ["N", 0.5, 0.0, 0.1719], ["N", 0.6667, 0.3333, 0.1719], ["N", 0.8333, 0.6667, 0.1719], ["N", 0.8333, 0.1667, 0.1719], ["Ga", 0.0, 0.5, 0.2118], ["Ga", 0.1667, 0.8333, 0.2118], ["Ga", 0.0, 0.0, 0.2118], ["Ga", 0.1667, 0.3333, 0.2118], ["Ga", 0.3333, 0.6667, 0.2118], ["Ga", 0.3333, 0.1667, 0.2118], ["Ga", 0.5, 0.5, 0.2118], ["Ga", 0.6667, 0.8333, 0.2118], ["Ga", 0.5, 0.0, 0.2118], ["Ga", 0.6667, 0.3333, 0.2118], ["Ga", 0.8333, 0.6667, 0.2118], ["Ga", 0.8333, 0.1667, 0.2118], ["N", 0.1667, 0.6667, 0.2248], ["N", 0.3333, 1.0, 0.2248], ["N", 0.1667, 0.1667, 0.2248], ["N", 0.3333, 0.5, 0.2248], ["N", 0.5, 0.8333, 0.2248], ["N", 0.5, 0.3333, 0.2248], ["N", 0.6667, 0.6667, 0.2248], ["N", 0.8333, 1.0, 0.2248], ["N", 0.6667, 0.1667, 0.2248], ["N", 0.8333, 0.5, 0.2248], ["N", 0.0, 0.8333, 0.2248], ["N", 1.0, 0.3333, 0.2248], ["H", 0.3333, 1.0, 0.2456], ["H", 0.1667, 0.1667, 0.2456], ["H", 0.3333, 0.5, 0.2456], ["H", 0.5, 0.8333, 0.2456], ["H", 0.6667, 0.6667, 0.2456], ["H", 0.6667, 0.1667, 0.2456], ["H", 0.8333, 0.5, 0.2456], ["H", 0.0, 0.8333, 0.2456], ["H", 1.0, 0.3333, 0.2456], ["O", 0.3717, 0.668, 0.7273], ["Nb", 0.3658, 0.542, 0.9353], ["O", 0.1821, 0.4733, 0.9174], ["O", 0.4144, 0.4222, 0.7113], ["O", 0.0978, 0.4638, 0.8033], ["Nb", 0.0703, 0.6107, 0.7891], ["O", 0.6249, 0.6288, 0.7585], ["O", 0.6918, 0.8851, 0.9639], ["Nb", 0.2733, 0.0308, 0.8901], ["O", 0.4671, 0.9517, 0.9661], ["O", 0.6789, 0.3804, 0.9639], ["O", 0.2303, 0.0866, 0.7632], ["Nb", 0.9921, 0.6681, 0.6347], ["O", 0.0926, 0.4864, 0.7519], ["Nb", 0.0946, 0.0727, 0.7817], ["O", 0.6603, 0.5236, 0.8647], ["O", 0.6138, 0.9523, 0.6956], ["Ga", 0.1056, 0.8672, 0.8377], ["Nb", 0.8399, 0.4953, 0.936], ["O", 0.9819, 0.0108, 0.6093], ["O", 0.1458, 0.7984, 0.6096], ["O", 0.6841, 0.351, 0.6101], ["O", 0.6052, 0.7047, 0.7063], ["Nb", 0.8309, 0.0118, 0.6243], ["O", 0.939, 0.7891, 0.8561], ["O", 0.1155, 0.2846, 0.7069], ["Nb", 0.756, 0.6922, 0.846], ["O", 0.89, 0.3806, 0.9171], ["O", 0.8275, 0.5033, 0.6499], ["O", 0.6555, 0.6582, 0.6552], ["O", 0.3745, 0.3886, 0.8609], ["Nb", 0.3734, 0.1537, 0.6504], ["O", 0.3177, 0.952, 0.6515], ["Nb", 0.5274, 0.2518, 0.9363], ["O", 0.4704, 0.8564, 0.8689], ["O", 0.3304, 0.4657, 0.7623], ["Nb", 0.5645, 0.8131, 0.8899], ["O", 0.2457, 0.9122, 0.8618], ["O", 0.9315, 0.8859, 0.775], ["O", 0.4409, 0.2183, 0.897], ["Nb", 0.6525, 0.5155, 0.6353], ["O", 0.7526, 0.6745, 0.8084], ["Ga", 0.815, 0.3319, 0.6319], ["O", 0.6739, 0.7888, 0.8603], ["Nb", 0.2734, 0.2245, 0.8363], ["O", 0.1591, 0.3532, 0.6083], ["O", 0.9555, 0.6638, 0.9171], ["O", 0.872, 0.7187, 0.7304], ["Nb", 0.0199, 0.7968, 0.7033], ["O", 0.3866, 0.1731, 0.9632], ["O", 0.8663, 0.6652, 0.963], ["O", 0.6609, 0.4399, 0.9164], ["O", 0.2916, 0.6431, 0.609], ["O", 0.2108, 0.745, 0.7683], ["O", 0.5099, 0.6047, 0.9009], ["Nb", 0.146, 0.3774, 0.7739], ["O", 0.3505, 0.1553, 0.6122], ["O", 0.4622, 0.1472, 0.6847], ["Nb", 0.8219, 0.0016, 0.9385], ["O", 0.3769, 0.38, 0.9221], ["O", 0.1275, 0.9634, 0.9156], ["O", 0.1928, 0.1195, 0.8692], ["O", 0.8413, 0.8475, 0.9198], ["O", 0.2662, 0.4625, 0.6622], ["Nb", 0.4972, 0.43, 0.8898], ["Nb", 0.978, 0.8274, 0.9369], ["O", 0.5432, 0.5133, 0.6068], ["O", 0.4818, 0.5527, 0.964], ["O", 0.979, 0.3488, 0.6495], ["O", 0.1511, 0.6498, 0.6496], ["O", 0.0865, 0.7179, 0.8183], ["O", 0.8686, 0.1695, 0.963], ["O", 0.6972, 0.9752, 0.9098], ["Nb", 0.6278, 0.1363, 0.6889], ["O", 0.1253, 0.0202, 0.819], ["Ga", 0.2087, 0.6605, 0.7352], ["O", 0.6857, 0.865, 0.6074], ["Nb", 0.2567, 0.3268, 0.6868], ["O", 0.895, 0.5816, 0.7754], ["O", 0.7376, 0.2623, 0.7114], ["Nb", 0.815, 0.6968, 0.7679], ["O", 0.1679, 0.8263, 0.9609], ["O", 0.9916, 0.7782, 0.6636], ["O", 0.4131, 0.2075, 0.8274], ["O", 0.1935, 0.2677, 0.804], ["Nb", 0.1464, 0.4685, 0.6342], ["Nb", 0.4723, 0.578, 0.7337], ["O", 0.4549, 0.9363, 0.607], ["O", 0.6942, 0.1796, 0.6534], ["Nb", 0.3357, 0.8152, 0.6328], ["O", 0.4242, 0.7401, 0.9216], ["O", 0.9798, 0.1712, 0.92], ["O", 0.5107, 0.3541, 0.6528], ["O", 0.225, 0.1681, 0.6644], ["O", 0.1092, 0.9718, 0.7101], ["O", 0.2993, 0.6528, 0.9634], ["O", 0.1338, 0.7213, 0.7104], ["O", 0.1732, 0.3674, 0.9627], ["O", 0.8456, 0.6637, 0.6102], ["O", 0.3478, 0.9364, 0.9138], ["Nb", 0.333, 0.8301, 0.9443], ["Nb", 0.0231, 0.3389, 0.9366], ["O", 0.9757, 0.9675, 0.9626], ["O", 0.7969, 0.9494, 0.6606], ["O", 0.0312, 0.1918, 0.7636], ["O", 0.607, 0.1552, 0.932], ["O", 0.8284, 0.1691, 0.6083], ["Nb", 0.6178, 0.8094, 0.6757], ["O", 0.461, 0.7795, 0.6549], ["O", 0.9693, 0.468, 0.9628], ["O", 0.9884, 0.496, 0.6096]]}, "definitions": "The barrier for holes is the channel's valence edge less the insulator's, and that for electrons is the insulator's conduction edge less the channel's. By our own rule, the glass's valence edge passes over one filled level for every 20 anions, which in oxides usually puts it 0.2 to 0.7 eV under the highest, and with nitrogen can put it further. Its conduction edge passes over up to as many empty levels that are spread over fewer than ten atoms.", "run_times": ["r²SCAN and HSE06 on the channel's crystal (4 atoms): 11 s on 16 vCPUs (Intel Xeon).", "melt, quench and vibrations of the glass with PET-MAD, 6 runs (102 atoms): 2,081 to 2,597 s each on 4 vCPUs (AMD EPYC).", "r²SCAN relaxation of the glass in the DFT code, 6 runs (102 atoms): 242 to 1,016 s each on 16 vCPUs (AMD EPYC, Intel Xeon).", "levels of the glass in the DFT code, once with HSE06 and twice with dielectric-dependent PBE0, 6 runs (102 atoms): 358 to 429 s each on 16 vCPUs (AMD EPYC).", "melt and quench of the insulator on the channel with PET-MAD, 10 runs (279 atoms): 585 to 1,452 s each on 16 vCPUs (AMD EPYC, Intel Xeon).", "r²SCAN relaxation of the stack in the DFT code, 10 runs (369 atoms): 603 to 1,442 s each on 16 vCPUs (Intel Xeon)."]}